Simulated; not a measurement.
{"material": "amorphous SiO₂/largely crystalline HfO₂ with an oxide layer of 50% La and 50% Sm", "family": "dipole layers between amorphous silica and largely crystalline hafnia", "design": {"dopant": "La", "codopant": "Sm", "share": 50}, "added_cations_1e14_per_cm2": {"La": 3.63, "Sm": 3.63}, "method": "Learned potentials made this structure. NEP89 quenched the two films, and PET-MAD relaxed them, and then, with every mass set to 25 u, melted the middle of the stack at 5000 K, held it at 3200 K for 4.5 ps, cooled it to 1400 K in 9 ps and then to 100 K, and relaxed it. r²SCAN in our DFT code at 500 eV (PAW, Γ point, dipole correction) then relaxed it for up to 12 steps, towards 0.12 eV/Å. Atoms tagged 0 stayed where the potentials put them, and those tagged 2 moved as one body. The undoped stacks' and crystalline oxides' values were calculated beforehand in our DFT code, with the same PAW files. A threshold shift is the vacuum step of a blank, which is the same stack with a layer of HfO₂, less this stack's. The learned potential is poor for open 4f shells, so it melted Y in place of Sm, and only the DFT relaxation tells the two apart. There Sm is trivalent, with its 4f electrons held in the core, so their levels are left out of the gap.", "check_against_measurements": "This method missed its check: for six elements, differences between mean shifts were 0.32 V off, where 0.25 was allowed and predicting no change gives 0.44. That supports a large change's direction, and not its size. The other quantities are unchecked. No measured shift was compared for Sm.", "limits": "There is no silicon channel, gate metal or fixed charge, and the layer was put at the interface by hand. The potentials have no explicit long-range electrostatics. PET-MAD's energies favour large dipoles more than r²SCAN's do, so it probably exaggerates differences between layers. The slab's free faces can set its gap. The melt's height is fixed by an assumed volume for each oxide, which the added thickness mostly repeats.", "note": "This is one small glass. Its step scatters from glass to glass by 0.6 to 1.2 V, depending on the layer, so only the mean of many is a prediction. A state's shares are as our DFT code divides it among the atoms, and another division would give other shares.", "caution": "Some of these results are doubtful; see the notes after them.", "zero_of_the_shifts": "The blank only adds HfO₂ to HfO₂, which should shift nothing, yet its vacuum step lies 0.26 ± 0.05 V from that of the stack with no layer, for an unknown cause. So the zero of these shifts is unsure by about that much, and those from the blank were mostly more negative than the measured ones.", "threshold_shift_of_all_cells_V": {"mean": -0.546, "standard_error": 0.072, "cells": 128, "mean_from_the_stack_with_no_layer": -0.282}, "r2SCAN": {"vacuum_step_hafnia_less_silica_eV": -1.385, "slab_gap_eV": 4.263, "highest_filled_state_shares": {"Si": 0.02, "O": 0.93, "Hf": 0.0, "La": 0.03, "Sm": 0.01}, "lowest_empty_state_shares": {"Si": 0.02, "O": 0.44, "Hf": 0.24, "La": 0.22, "Sm": 0.08}, "threshold_shift_V": -0.034, "largest_force_left_eV_per_angstrom": 0.076, "dopants": {"La": {"effective_coordination_number": 5.0, "oxygen_bond_angstrom": 2.407, "share_of_its_oxygens_on_Si": 0.58, "share_of_its_oxygens_on_Hf": 0.37}, "Sm": {"effective_coordination_number": 6.08, "oxygen_bond_angstrom": 2.339, "share_of_its_oxygens_on_Si": 0.25, "share_of_its_oxygens_on_Hf": 0.75}}, "Si_O_Si_bridges": 42, "oxygens_on_one_Si": 12, "O_O_bonds": 0}, "structure_from_the_learned_potentials": {"cell_angstrom": [10.5, 10.5, 29.0], "elements": "Si O O Si Si Si Si O O Si Si O Si O O O O O O Si O O Si O O O O Si O Si O Si O O O O O O Si O O O Si O Si O Si Si O Si O Si Si O O Si O O O O O O O Si O Si O O O O O O O O O Hf Hf Hf O O O Hf O Hf O Hf O Hf Hf Hf O O O Hf O O Hf Hf O O Hf Hf O O O Hf O O Hf O O Hf O O O O O Hf Hf O O Hf O O Hf O O Hf Hf O O O O O O O O O O O Hf O O O La Sm O O O Sm O O O La O O Sm O La O O Sm O La", "tags": "00011000001101010111011001100101111101110100111110001101111001001010101012121222221222212211211211212121112211121121212211221222211121121121112211111111111111111111", "positions_angstrom": [[0.76, 0.581, 5.702], [4.452, 4.374, 7.868], [8.65, 3.185, 6.591], [1.556, 3.102, 12.236], [10.168, 4.593, 10.334], [4.683, 7.5, 6.401], [5.706, 1.906, 5.794], [0.191, 9.733, 6.409], [2.17, 0.05, 5.05], [8.631, 1.666, 6.002], [6.845, 7.062, 10.638], [5.786, 8.224, 10.952], [9.533, 9.768, 7.551], [8.226, 5.743, 13.762], [4.379, 6.017, 5.789], [0.634, 3.415, 10.932], [1.183, 1.844, 6.627], [1.708, 0.215, 10.113], [8.904, 4.652, 11.35], [7.31, 0.776, 12.836], [5.341, 3.475, 5.53], [5.6, 10.075, 9.147], [5.234, 1.798, 14.952], [3.704, 10.429, 7.304], [3.813, 7.754, 7.757], [4.005, 10.175, 11.284], [0.534, 5.968, 10.608], [9.352, 4.511, 7.195], [2.787, 3.875, 5.891], [1.941, 7.657, 14.252], [4.206, 8.718, 5.411], [8.093, 5.766, 12.2], [9.989, 9.981, 9.081], [4.728, 0.282, 15.217], [6.21, 1.84, 13.574], [6.541, 0.257, 11.496], [7.197, 1.58, 5.252], [8.266, 7.231, 11.434], [3.166, 4.465, 8.87], [6.476, 5.676, 11.55], [8.646, 0.603, 7.244], [3.701, 4.389, 10.362], [1.56, 3.396, 6.839], [2.054, 3.38, 8.384], [2.639, 7.342, 8.749], [0.833, 2.476, 13.528], [1.454, 7.158, 11.236], [3.06, 0.85, 10.666], [1.459, 8.445, 8.576], [7.62, 7.162, 7.55], [9.89, 1.242, 5.009], [4.726, 0.668, 8.335], [5.505, 9.798, 10.751], [2.461, 4.286, 12.882], [8.622, 8.436, 7.547], [0.83, 9.422, 9.728], [7.077, 6.834, 9.061], [3.931, 1.518, 9.466], [4.11, 2.869, 14.556], [9.582, 4.357, 8.791], [0.354, 4.46, 6.56], [0.607, 8.55, 11.071], [4.675, 0.869, 5.075], [4.265, 4.461, 6.244], [8.678, 1.505, 12.522], [3.661, 10.243, 5.679], [2.325, 5.808, 8.417], [8.454, 5.859, 6.966], [2.842, 7.336, 10.372], [5.608, 1.663, 7.412], [6.198, 2.01, 16.286], [6.298, 7.531, 6.663], [4.629, 5.036, 20.19], [6.383, 1.497, 23.989], [7.281, 0.05, 18.174], [4.945, 1.496, 22.463], [5.892, 1.557, 18.7], [10.201, 4.991, 22.459], [6.057, 10.244, 22.176], [8.828, 4.99, 23.927], [3.532, 6.751, 21.984], [10.195, 1.495, 22.46], [1.85, 6.365, 18.234], [4.943, 8.497, 22.469], [3.53, 10.249, 21.981], [7.53, 10.244, 23.561], [8.79, 3.235, 21.976], [3.24, 6.626, 19.913], [7.533, 6.743, 23.561], [7.534, 3.24, 23.559], [1.572, 6.288, 15.145], [2.078, 10.288, 18.242], [3.572, 8.501, 23.941], [0.401, 4.929, 18.435], [7.003, 6.257, 18.821], [8.783, 6.745, 21.976], [3.379, 10.228, 19.844], [8.62, 10.285, 19.809], [1.131, 8.496, 23.988], [9.58, 4.949, 20.106], [2.28, 6.745, 23.566], [8.588, 3.001, 19.936], [6.066, 3.244, 22.168], [9.939, 1.46, 20.332], [2.168, 8.428, 19.959], [3.183, 3.337, 19.844], [0.817, 3.243, 22.168], [6.389, 4.992, 23.989], [0.861, 1.461, 18.305], [4.679, 10.363, 18.256], [4.434, 6.875, 18.139], [2.282, 3.243, 23.562], [3.926, 4.99, 16.442], [10.049, 10.23, 18.319], [0.81, 6.745, 22.175], [4.635, 8.504, 20.34], [0.808, 10.246, 22.175], [8.571, 6.903, 19.87], [2.278, 10.246, 23.565], [8.824, 8.495, 23.931], [8.848, 1.214, 15.746], [3.038, 6.762, 16.571], [3.573, 1.496, 23.937], [3.539, 3.242, 21.98], [5.588, 4.929, 17.886], [6.058, 6.746, 22.178], [1.137, 4.993, 23.988], [10.194, 8.496, 22.461], [4.95, 4.993, 22.464], [9.797, 6.97, 18.239], [7.111, 3.371, 18.542], [1.997, 4.955, 20.21], [8.78, 10.246, 21.974], [4.555, 3.15, 18.332], [4.672, 1.459, 20.339], [6.384, 8.494, 23.991], [1.763, 3.427, 18.101], [9.73, 2.864, 18.283], [1.131, 1.499, 23.99], [7.344, 1.436, 20.211], [0.751, 8.554, 18.552], [2.155, 1.57, 19.913], [3.577, 4.994, 23.933], [8.824, 1.49, 23.934], [8.491, 6.571, 15.956], [8.3, 3.144, 16.552], [6.914, 4.936, 16.388], [3.431, 7.986, 14.94], [7.654, 10.042, 13.838], [6.011, 8.456, 18.508], [1.417, 1.411, 16.262], [1.701, 8.37, 16.818], [2.759, 2.015, 11.746], [4.613, 3.919, 12.294], [10.024, 4.747, 16.606], [9.969, 8.515, 20.335], [7.095, 10.317, 15.924], [7.497, 8.604, 20.03], [2.05, 3.678, 15.407], [1.921, 7.056, 12.75], [7.053, 8.242, 16.524], [2.711, 10.114, 16.019], [1.171, 9.093, 14.338], [10.12, 0.538, 14.016]]}, "structure_after_r2SCAN": {"cell_angstrom": [10.5, 10.5, 29.0], "elements": "Si O O Si Si Si Si O O Si Si O Si O O O O O O Si O O Si O O O O Si O Si O Si O O O O O O Si O O O Si O Si O Si Si O Si O Si Si O O Si O O O O O O O Si O Si O O O O O O O O O Hf Hf Hf O O O Hf O Hf O Hf O Hf Hf Hf O O O Hf O O Hf Hf O O Hf Hf O O O Hf O O Hf O O Hf O O O O O Hf Hf O O Hf O O Hf O O Hf Hf O O O O O O O O O O O Hf O O O La Sm O O O Sm O O O La O O Sm O La O O Sm O La", "tags": "00011000001101010111011001100101111101110100111110001101111001001010101012121222221222212211211211212121112211121121212211221222211121121121112211111111111111111111", "positions_angstrom": [[0.76, 0.581, 5.702], [4.452, 4.374, 7.868], [8.65, 3.185, 6.591], [1.395, 2.892, 12.187], [10.128, 4.496, 10.331], [4.683, 7.5, 6.401], [5.706, 1.906, 5.794], [0.191, 9.733, 6.409], [2.17, 0.05, 5.05], [8.631, 1.666, 6.002], [6.837, 7.035, 10.645], [5.843, 8.245, 10.984], [9.533, 9.768, 7.551], [7.916, 5.41, 13.715], [4.379, 6.017, 5.789], [0.512, 3.234, 10.871], [1.183, 1.844, 6.627], [1.712, 0.122, 10.113], [8.848, 4.541, 11.323], [7.11, 0.762, 12.837], [5.341, 3.475, 5.53], [5.584, 10.041, 9.112], [4.802, 1.557, 14.877], [3.704, 10.429, 7.304], [3.813, 7.754, 7.757], [4.006, 10.13, 11.271], [0.536, 5.835, 10.61], [9.352, 4.511, 7.195], [2.787, 3.875, 5.891], [1.652, 7.47, 14.194], [4.206, 8.718, 5.411], [7.946, 5.582, 12.153], [9.983, 9.974, 9.082], [4.321, 0.02, 15.022], [5.918, 1.668, 13.63], [6.498, 0.365, 11.385], [7.197, 1.58, 5.252], [8.226, 7.096, 11.516], [3.154, 4.471, 8.859], [6.376, 5.609, 11.434], [8.646, 0.603, 7.244], [3.618, 4.415, 10.375], [1.56, 3.396, 6.839], [2.054, 3.38, 8.384], [2.617, 7.323, 8.706], [0.689, 2.136, 13.416], [1.426, 7.065, 11.187], [3.054, 0.789, 10.651], [1.426, 8.407, 8.526], [7.62, 7.162, 7.55], [9.89, 1.242, 5.009], [4.726, 0.668, 8.335], [5.508, 9.797, 10.719], [2.145, 4.152, 12.874], [8.622, 8.436, 7.547], [0.812, 9.356, 9.708], [7.103, 6.858, 9.068], [3.911, 1.491, 9.463], [3.712, 2.654, 14.506], [9.582, 4.357, 8.791], [0.354, 4.46, 6.56], [0.548, 8.436, 11.009], [4.675, 0.869, 5.075], [4.265, 4.461, 6.244], [8.439, 1.614, 12.754], [3.661, 10.243, 5.679], [2.312, 5.796, 8.356], [8.454, 5.859, 6.966], [2.809, 7.302, 10.327], [5.608, 1.663, 7.412], [5.659, 1.719, 16.291], [6.298, 7.531, 6.663], [3.991, 4.712, 20.173], [5.726, 1.183, 23.934], [6.642, -0.274, 18.12], [4.288, 1.182, 22.409], [5.29, 1.26, 18.61], [9.544, 4.678, 22.404], [5.4, 9.931, 22.122], [8.171, 4.676, 23.873], [2.874, 6.438, 21.929], [9.538, 1.182, 22.406], [1.247, 6.067, 18.195], [4.286, 8.184, 22.414], [2.872, 9.935, 21.926], [6.873, 9.931, 23.506], [8.132, 2.922, 21.921], [2.619, 6.309, 19.867], [6.876, 6.43, 23.507], [6.877, 2.927, 23.504], [1.135, 6.086, 14.975], [1.402, 9.978, 18.266], [2.915, 8.187, 23.886], [-0.172, 4.604, 18.428], [6.403, 5.919, 18.793], [8.126, 6.432, 21.922], [2.748, 9.924, 19.8], [7.986, 9.979, 19.746], [0.474, 8.182, 23.934], [8.966, 4.643, 20.092], [1.623, 6.432, 23.511], [7.959, 2.707, 19.885], [5.409, 2.93, 22.113], [9.299, 1.156, 20.27], [1.543, 8.099, 19.917], [2.574, 3.023, 19.779], [0.16, 2.93, 22.114], [5.732, 4.678, 23.934], [0.238, 1.17, 18.262], [3.974, 10.087, 18.098], [3.831, 6.512, 18.109], [1.625, 2.93, 23.508], [3.332, 4.694, 16.388], [9.407, 9.914, 18.268], [0.152, 6.432, 22.12], [4.001, 8.222, 20.278], [0.15, 9.933, 22.12], [7.966, 6.582, 19.825], [1.621, 9.933, 23.51], [8.167, 8.182, 23.877], [8.433, 0.863, 15.791], [2.432, 6.47, 16.565], [2.916, 1.182, 23.883], [2.882, 2.928, 21.925], [5.02, 4.613, 17.806], [5.401, 6.433, 22.123], [0.48, 4.679, 23.934], [9.537, 8.183, 22.406], [4.292, 4.679, 22.41], [9.204, 6.622, 18.199], [6.506, 3.088, 18.478], [1.362, 4.64, 20.156], [8.123, 9.933, 21.92], [3.955, 2.849, 18.269], [4.054, 1.124, 20.258], [5.727, 8.181, 23.937], [1.192, 3.112, 18.072], [9.154, 2.628, 18.263], [0.474, 1.185, 23.935], [6.718, 1.141, 20.132], [0.132, 8.251, 18.507], [1.525, 1.275, 19.874], [2.92, 4.681, 23.879], [8.166, 1.177, 23.879], [8.038, 6.253, 15.894], [7.794, 2.859, 16.42], [6.321, 4.689, 16.3], [3.064, 7.739, 15.061], [7.44, 9.89, 13.653], [5.418, 8.148, 18.398], [0.875, 1.14, 16.229], [1.108, 8.083, 16.77], [2.705, 1.958, 11.708], [4.343, 3.984, 12.394], [9.618, 4.444, 16.515], [9.349, 8.199, 20.278], [6.622, 9.992, 15.748], [6.889, 8.287, 19.993], [1.577, 3.419, 15.361], [1.934, 6.956, 12.689], [6.647, 7.91, 16.433], [2.348, 9.881, 16.111], [0.88, 8.892, 14.229], [9.838, 0.315, 14.072]]}, "notes_on_the_results": {"known_limit": "Where our DFT code holds a lanthanide's 4f shell in the core, it uses pslibrary's PAW files with an added f projector. That projector was set by agreement with VASP, so a repeat in VASP isn't wholly independent. "}, "run_times": ["melt and quench of 2 cells with the learned potential PET-MAD, 64 runs (164 atoms): 2,513 to 6,662 s each on 4 vCPUs (AMD EPYC, Intel Xeon).", "r²SCAN relaxation in our DFT code, 128 runs (164 atoms): 166 to 1,082 s each on 16 vCPUs (AMD EPYC, Intel Xeon).", "HSE06 single point in our DFT code, 4 runs (164 atoms): 564 to 1,004 s each on 16 vCPUs (AMD EPYC, Intel Xeon)."]}